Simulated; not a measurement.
{"formula": "Fe3Pt4Zn", "space_group": "Pmmm", "property": "altermagnetism and spin splitting", "method": {"name": "r²SCAN", "program": "dft", "known_error": "Its classing of a given order agreed with a second analysis for all 137 antiferromagnets in our tests, so it is as sure as the calculated order and structure."}, "notes": ["The values leave out spin–orbit coupling.", "The remaining notes are on the crystal's structure and ground state.", "r²SCAN puts the magnetic metals Cr, Fe and Co too low in energy beside many of their compounds, so one that has been made can seem unstable, most of all where that element is among its competing phases.", "r²SCAN can give a metal moments that are too large, or that the real one lacks, and can choose the wrong order."], "caution": "The crystal's structure or ground state is in some doubt; see the notes after the results.", "values": {"is_altermagnet": false, "largest_spin_moment_within_a_sphere_μB": 3.37}, "structure": {"cell": {"a": 3.581, "b": 3.959, "c": 7.917}, "sites": [["Fe", "1a", 0, 0, 0], ["Fe", "2r", 0, 0.5, 0.25], ["Pt", "1f", 0.5, 0.5, 0], ["Pt", "1h", 0.5, 0.5, 0.5], ["Pt", "2s", 0.5, 0, 0.247], ["Zn", "1c", 0, 0, 0.5]], "relaxed_in": "r²SCAN", "starting_structure": "a calculated one from the Alexandria database"}, "ground_state": {"method": "r²SCAN", "program": "dft", "energy_above_hull_meV_per_atom": 35, "magnetic_order": "antiferromagnetic"}, "notes_on_the_results": {"notes": ["In the calculated order, spins are opposed in all of the Fe1–Fe2 pairs at 2.80 Å and in all of the Fe1–Fe1 pairs at 3.58 Å. An element's sites are numbered as they come in the structure. The real crystal's pattern can be another.", "It isn't an altermagnet, since a translation takes one spin's atoms to the other's, which makes the two spins' bands the same at every k-point. None of the orders that were searched is one.", "The remaining notes are on the crystal's structure and ground state.", "Against the structure on which the magnetic orders were first compared, the lowest one's relaxation strains the crystal by up to 1.8% and shifts atoms by up to 0.05 Å."]}}